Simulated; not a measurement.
{"formula": "SmDyS2I2", "space_group": "Pmm2", "property": "effective masses", "method": {"name": "r²SCAN+rVV10 without spin–orbit coupling or phonons, as the bare bands' conductivity masses, averaged over each edge's carriers at 300 K", "program": "Our DFT code and BoltzTraP2 26.3.1", "known_error": "We have no test with 4f electrons in the core, and in our tests against HSE06 with spin–orbit coupling, r²SCAN's mean masses were 8% off for the electrons of 12 semiconductors and 13% off for the holes of nine, which were mostly too light."}, "notes": ["The layers lie in the ab plane.", "A carrier's mass is the harmonic mean over directions.", "The distance to the next band is the least at one k-point, among the states within 0.1 eV of the edge.", "Spin–orbit coupling on its heavy atoms can change the masses markedly.", "Real 4f levels, which are left out, can lie within the gap, and then take the place of a band edge.", "Coordinates of k are in the reciprocal axes of the conventional cell.", "The remaining notes are on the crystal's structure and ground state.", "Sm and Dy are calculated as trivalent, with their 4f electrons held in the core, so those moments and levels are left out. Their PAW files are pslibrary's, regenerated with an added f projector that was set by agreement with VASP.", "Sm's empty 4f level may really lie below the conduction band, and narrow the gap.", "The gap in r²SCAN+rVV10 is usually too narrow, unless a real 4f level lies inside it.", "With spin–orbit coupling a gap in r²SCAN+rVV10 is usually too narrow, so it needn't be nearer the real one than the gap without.", "The ground state's values with spin–orbit coupling are our DFT code's without it, plus the changes that VASP finds in r²SCAN, since our DFT code can't add it with our PAW files that hold 4f electrons in the core."], "caution": "The crystal's structure or ground state is in some doubt; see the notes after the results.", "structure": {"cell": {"a": 4.219, "b": 5.377, "c": 9.203}, "sites": [["Sm", "1a", 0, 0, 0], ["Dy", "1d", 0.5, 0.5, 0.2491], ["S", "1b", 0, 0.5, 0.0603], ["S", "1c", 0.5, 0, 0.1991], ["I", "1b", 0, 0.5, 0.4861], ["I", "1c", 0.5, 0, 0.7554]], "relaxed_in": "r²SCAN+rVV10", "starting_structure": "a calculated one from the Open Quantum Materials Database"}, "values": {"electron_mass_mₑ": 0.96, "electron_masses_by_direction_mₑ": {"along a": 0.56, "along b": 1.3, "along c": 1.8}, "electron_mass_within_layers_mₑ": 0.78, "electron_density_of_states_mass_mₑ": 1.2, "effective_density_of_conduction_states_at_300_K_per_cm3": 3.4e+19, "conduction_bottom_at": "Γ", "distance_to_the_next_conduction_band_eV": 0.1, "hole_mass_mₑ": 1.1, "hole_masses_by_direction_mₑ": {"along c": 0.75, "along a": 1.1, "along b": 1.6}, "hole_mass_within_layers_mₑ": 1.3, "hole_density_of_states_mass_mₑ": 1.8, "effective_density_of_valence_states_at_300_K_per_cm3": 6.2e+19, "valence_top_at": "near k = (0, 0.39, 0.5)", "distance_to_the_next_valence_band_eV": 0.03}, "ground_state": {"method": "r²SCAN+rVV10", "program": "our DFT code", "energy_above_hull_meV_per_atom": 22, "magnetic_order_without_4f_moments": "none"}, "notes_on_the_results": {"notes": ["The remaining notes are on the crystal's structure and ground state.", "The ground state's band edges weren't searched for again with spin–orbit coupling, so its gap with that may be too wide."]}, "run_times": {"this_property": ["Our DFT code, r²SCAN+rVV10 single point with band energies, 2 runs (6 atoms, 48 k-points): 11 s (bands at 1 k-point) and 21 s (bands at 56 k-points) on 4 vCPUs (Intel Xeon).", "Our DFT code, r²SCAN+rVV10 single point with band energies, 5 runs (6 atoms, 48 k-points): from 6 s (bands at 146 k-points) to 23 s (bands at 257 k-points) on 16 vCPUs (Intel Xeon), summing to 79 s.", "BoltzTraP2, band interpolation and Boltzmann transport (6 atoms, 6 bands, 697 irreducible k-points): 24 s on 4 vCPUs (AMD EPYC).", "Together these used 25 vCPU-minutes."]}}